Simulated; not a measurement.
{"material": "amorphous SiO₂/largely crystalline HfO₂ with an oxide layer of 75% P and 25% Ta", "family": "dipole layers between amorphous silica and largely crystalline hafnia", "design": {"dopant": "Ta", "codopant": "P", "share": 75}, "added_cations_1e14_per_cm2": {"P": 5.44, "Ta": 1.81}, "method": "Learned potentials made this structure. NEP89 quenched the two films, and PET-MAD relaxed them, and then, with every mass set to 25 u, melted the middle of the stack at 5000 K, held it at 3200 K for 4.5 ps, cooled it to 1400 K in 9 ps and then to 100 K, and relaxed it. r²SCAN at 500 eV (PAW, Γ point, dipole correction) then relaxed it for up to 12 steps, towards 0.12 eV/Å. Atoms tagged 0 stayed where the potentials put them, and those tagged 2 moved as one body. The undoped stacks' and crystalline oxides' values were calculated beforehand in the DFT code, with the same PAW files. A threshold shift is the vacuum step of a blank, which is the same stack with a layer of HfO₂, less this stack's. In trials with P alone, no chain of bonds joined the silica to the hafnia in 3 of 16 cells. The shift of such a cell is that of two separate faces with the oxide between them, and not of a bonded gate stack.", "check_against_measurements": "This method missed its check: for six elements, differences between mean shifts were 0.32 V off, where 0.25 was allowed and predicting no change gives 0.44. That supports a large change's direction, and not its size. The other quantities are unchecked.", "limits": "There is no silicon channel, gate metal or fixed charge, and the layer was put at the interface by hand. The potentials have no explicit long-range electrostatics. PET-MAD's energies favour large dipoles more than r²SCAN's do, so it probably exaggerates differences between layers. The slab's free faces can set its gap. The melt's height is fixed by an assumed volume for each oxide, which the added thickness mostly repeats.", "note": "This is one small glass. Its step scatters from glass to glass by 0.6 to 1.2 V, depending on the layer, so only the mean of many is a prediction. A state's shares are as the DFT code divides it among the atoms, and another division would give other shares.", "zero_of_the_shifts": "The blank only adds HfO₂ to HfO₂, which should shift nothing, yet its vacuum step lies 0.26 ± 0.05 V from that of the stack with no layer, for an unknown cause. So the zero of these shifts is unsure by about that much, and those from the blank were mostly more negative than the measured ones.", "r2SCAN": {"vacuum_step_hafnia_less_silica_eV": -0.142, "slab_gap_eV": 4.222, "highest_filled_state_shares": {"O": 0.95, "Si": 0.0, "Hf": 0.05, "Ta": 0.0, "P": 0.0}, "lowest_empty_state_shares": {"O": 0.58, "Si": 0.2, "Hf": 0.09, "Ta": 0.13, "P": 0.01}, "threshold_shift_V": -1.485, "largest_force_left_eV_per_angstrom": 0.072, "dopants": {"P": {"effective_coordination_number": 3.92, "oxygen_bond_angstrom": 1.536, "share_of_its_oxygens_on_Si": 0.35, "share_of_its_oxygens_on_Hf": 0.39}, "Ta": {"effective_coordination_number": 4.56, "oxygen_bond_angstrom": 1.9, "share_of_its_oxygens_on_Si": 0.1, "share_of_its_oxygens_on_Hf": 0.6}}, "Si_O_Si_bridges": 44, "oxygens_on_one_Si": 9, "O_O_bonds": 0}, "structure_from_the_learned_potentials": {"cell_angstrom": [10.5, 10.5, 30.0], "elements": "O O O Si O Si Si Si O O O O O O Si O Si Si O O O O O O Si O Si O O Si Si Si O Si O O O Si Si O O O O O O O O Si O O O Si O Si O O O O O O Si O Si O Si O Si O Si O Si O O O O O O O Hf O O O O O O Hf Hf Hf O Hf O Hf O O Hf O O O O O O O O O O Hf O O Hf O O O O Hf O Hf Hf O O O O Hf O Hf O O Hf O O O Hf Hf O O Hf Hf Hf Hf O Hf Hf O O Hf O O O O O O O Ta O O O O O O P P P O P P O Ta O O P O O O", "tags": "1010001111111110011110001100010101011111001110111010111000000010011100001121121121221222111112221212112112221122111122222121122111112122222122211111111111111111111111111111", "positions_angstrom": [[6.583, 7.599, 11.138], [4.009, 0.845, 5.682], [1.521, 1.36, 11.987], [4.506, 9.771, 5.797], [3.148, 3.468, 6.15], [2.521, 4.906, 6.746], [3.352, 4.985, 9.715], [9.201, 2.956, 9.202], [7.596, 9.774, 11.913], [10.383, 6.107, 11.857], [1.387, 3.256, 14.979], [0.353, 9.055, 12.831], [1.886, 5.265, 10.356], [9.099, 7.424, 13.845], [5.573, 2.222, 12.266], [4.399, 2.02, 8.042], [7.486, 9.611, 5.989], [4.347, 2.046, 9.652], [4.185, 1.264, 12.489], [3.236, 0.931, 10.048], [7.003, 1.391, 12.958], [7.993, 0.663, 5.847], [10.472, 0.589, 6.232], [8.596, 8.468, 5.574], [7.321, 8.933, 10.584], [6.88, 5.366, 9.989], [9.773, 7.464, 6.13], [3.448, 8.718, 5.086], [9.188, 4.302, 8.26], [2.959, 0.679, 11.614], [3.411, 1.947, 6.745], [9.354, 5.986, 13.106], [0.634, 7.739, 5.241], [0.118, 2.021, 11.643], [2.069, 1.305, 7.403], [2.696, 9.601, 11.777], [2.19, 7.191, 12.164], [9.853, 8.87, 14.094], [1.472, 5.806, 11.811], [8.222, 3.267, 10.449], [2.666, 6.396, 6.038], [0.243, 10.16, 8.628], [8.723, 8.702, 9.801], [3.748, 3.489, 10.104], [1.797, 4.697, 12.974], [9.349, 5.873, 6.058], [6.177, 9.73, 9.746], [1.465, 8.572, 11.738], [0.758, 8.313, 10.276], [8.902, 1.745, 8.126], [5.649, 1.809, 10.582], [9.834, 4.478, 6.771], [4.369, 6.023, 10.444], [7.367, 4.416, 11.211], [0.026, 2.51, 10.097], [1.863, 9.152, 6.926], [10.144, 7.732, 7.707], [6.03, 9.548, 5.216], [9.42, 3.087, 5.966], [0.948, 4.583, 6.92], [9.185, 1.55, 6.526], [3.348, 5.159, 8.103], [5.838, 6.584, 10.097], [7.209, 9.273, 7.552], [2.166, 7.961, 5.812], [6.129, 3.745, 11.928], [10.201, 8.687, 9.079], [8.094, 5.265, 12.417], [1.078, 0.036, 7.288], [4.611, 9.432, 7.395], [5.838, 8.989, 8.35], [5.655, 7.423, 8.738], [7.697, 2.388, 16.933], [0.326, 4.285, 21.313], [1.538, 4.279, 24.862], [6.307, 2.128, 19.419], [5.822, 6.647, 18.945], [3.977, 0.77, 24.911], [9.406, 0.631, 19.4], [8.292, 5.803, 17.642], [1.573, 2.532, 22.905], [8.718, 10.133, 13.971], [1.537, 0.779, 24.858], [6.79, 7.773, 24.862], [0.21, 0.748, 21.113], [5.414, 4.273, 23.388], [0.166, 4.275, 23.386], [8.083, 6.022, 24.486], [8.049, 4.717, 20.337], [7.464, 2.794, 20.91], [9.332, 1.016, 11.956], [1.522, 5.944, 20.692], [1.288, 2.566, 18.72], [3.98, 4.272, 24.912], [5.414, 0.771, 23.389], [9.227, 0.774, 24.914], [9.903, 3.458, 17.044], [1.575, 9.523, 22.904], [4.006, 2.234, 18.41], [9.23, 4.274, 24.912], [0.564, 9.877, 18.899], [0.812, 7.81, 21.196], [9.546, 2.526, 23.096], [2.74, 1.098, 20.825], [8.04, 0.67, 20.898], [8.081, 9.521, 24.487], [9.551, 9.527, 23.098], [4.298, 2.521, 23.098], [6.703, 9.565, 20.773], [2.895, 3.777, 20.724], [6.824, 6.024, 22.903], [9.549, 6.024, 23.093], [3.112, 6.366, 19.665], [2.393, 2.721, 17.155], [5.528, 7.854, 21.332], [9.413, 4.577, 18.706], [8.08, 2.524, 24.489], [4.299, 9.52, 23.096], [6.826, 9.518, 22.905], [6.789, 4.276, 24.859], [1.539, 7.772, 24.856], [4.329, 2.348, 20.498], [1.575, 6.02, 22.9], [6.468, 6.078, 17.114], [0.374, 5.73, 19.108], [4.3, 6.021, 23.096], [0.163, 0.777, 23.388], [5.433, 0.753, 21.334], [3.248, 9.038, 19.971], [5.67, 3.907, 21.239], [1.681, 9.675, 20.787], [1.29, 2.596, 20.712], [9.231, 7.772, 24.908], [7.846, 9.92, 18.61], [0.166, 7.773, 23.384], [5.418, 7.771, 23.389], [2.83, 6.021, 24.484], [2.829, 2.523, 24.487], [3.979, 7.771, 24.912], [6.849, 6.404, 20.692], [2.831, 9.52, 24.486], [6.823, 2.522, 22.906], [6.786, 0.772, 24.859], [3.975, 7.752, 18.693], [10.13, 5.04, 14.242], [3.827, 4.942, 14.808], [4.273, 6.554, 16.749], [10.421, 3.173, 12.769], [9.72, 0.958, 17.307], [6.215, 4.78, 15.342], [5.129, 2.966, 13.817], [5.885, 2.448, 17.596], [0.051, 9.082, 15.538], [4.557, 2.938, 16.104], [6.676, 8.343, 16.898], [9.2, 2.602, 19.632], [7.966, 7.965, 20.602], [2.066, 6.629, 15.39], [9.2, 2.2, 16.469], [0.721, 3.97, 13.872], [5.015, 3.927, 14.96], [6.06, 0.354, 17.049], [8.157, 0.415, 12.758], [6.57, 9.602, 17.754], [1.991, 0.798, 16.524], [1.123, 9.774, 17.028], [2.508, 8.666, 17.378], [2.628, 4.716, 17.006], [3.095, 5.806, 16.018], [6.012, 4.25, 17.872], [5.569, 9.304, 18.936], [9.313, 2.032, 15.013]]}, "structure_after_r2SCAN": {"cell_angstrom": [10.5, 10.5, 30.0], "elements": "O O O Si O Si Si Si O O O O O O Si O Si Si O O O O O O Si O Si O O Si Si Si O Si O O O Si Si O O O O O O O O Si O O O Si O Si O O O O O O Si O Si O Si O Si O Si O Si O O O O O O O Hf O O O O O O Hf Hf Hf O Hf O Hf O O Hf O O O O O O O O O O Hf O O Hf O O O O Hf O Hf Hf O O O O Hf O Hf O O Hf O O O Hf Hf O O Hf Hf Hf Hf O Hf Hf O O Hf O O O O O O O Ta O O O O O O P P P O P P O Ta O O P O O O", "tags": "1010001111111110011110001100010101011111001110111010111000000010011100001121121121221222111112221212112112221122111122222121122111112122222122211111111111111111111111111111", "positions_angstrom": [[6.593, 7.531, 11.095], [4.009, 0.845, 5.682], [1.363, 1.275, 12.015], [4.506, 9.771, 5.797], [3.148, 3.468, 6.15], [2.521, 4.906, 6.746], [3.291, 5.004, 9.718], [9.174, 2.949, 9.191], [7.42, 9.763, 11.913], [10.228, 6.057, 11.75], [1.009, 3.155, 14.893], [0.184, 9.006, 12.754], [1.803, 5.256, 10.312], [8.857, 7.388, 13.664], [5.386, 2.135, 12.249], [4.399, 2.02, 8.042], [7.486, 9.611, 5.989], [4.219, 2.042, 9.647], [4.09, 1.041, 12.453], [3.054, 0.978, 10.034], [6.77, 1.31, 13.012], [7.993, 0.663, 5.847], [10.472, 0.589, 6.232], [8.596, 8.468, 5.574], [7.274, 8.912, 10.585], [6.675, 5.234, 9.926], [9.773, 7.464, 6.13], [3.448, 8.718, 5.086], [9.188, 4.302, 8.26], [2.807, 0.605, 11.592], [3.411, 1.947, 6.745], [9.163, 5.958, 12.972], [0.634, 7.739, 5.241], [-0.042, 1.924, 11.635], [2.069, 1.305, 7.403], [2.554, 9.524, 11.69], [2.027, 7.112, 12.191], [9.633, 8.79, 13.971], [1.313, 5.745, 11.763], [8.13, 3.215, 10.374], [2.666, 6.396, 6.038], [0.243, 10.16, 8.628], [8.691, 8.748, 9.803], [3.688, 3.508, 10.102], [1.544, 4.575, 12.885], [9.349, 5.873, 6.058], [6.134, 9.718, 9.746], [1.335, 8.494, 11.718], [0.694, 8.227, 10.233], [8.902, 1.745, 8.126], [5.496, 1.755, 10.576], [9.834, 4.478, 6.771], [4.273, 6.078, 10.441], [7.236, 4.316, 11.145], [-0.041, 2.453, 10.099], [1.863, 9.152, 6.926], [10.144, 7.732, 7.707], [6.03, 9.548, 5.216], [9.42, 3.087, 5.966], [0.948, 4.583, 6.92], [9.185, 1.55, 6.526], [3.348, 5.159, 8.103], [5.775, 6.554, 10.082], [7.209, 9.273, 7.552], [2.166, 7.961, 5.812], [6.127, 3.588, 11.974], [10.161, 8.692, 9.071], [7.921, 5.259, 12.277], [1.078, 0.036, 7.288], [4.611, 9.432, 7.395], [5.838, 8.989, 8.35], [5.655, 7.423, 8.738], [7.05, 2.09, 16.533], [-0.388, 4.113, 21.04], [0.818, 4.097, 24.616], [5.682, 1.922, 19.159], [5.256, 6.448, 18.762], [3.256, 0.588, 24.666], [8.749, 0.458, 19.14], [7.736, 5.733, 17.559], [0.853, 2.35, 22.659], [8.536, 10.058, 13.945], [0.816, 0.597, 24.612], [6.069, 7.591, 24.616], [-0.471, 0.577, 20.886], [4.694, 4.091, 23.142], [-0.554, 4.093, 23.14], [7.362, 5.84, 24.24], [7.406, 4.53, 20.161], [6.795, 2.597, 20.68], [9.132, 0.969, 11.927], [0.874, 5.764, 20.465], [0.601, 2.577, 18.468], [3.259, 4.09, 24.666], [4.694, 0.589, 23.144], [8.507, 0.593, 24.668], [9.138, 3.382, 16.81], [0.855, 9.341, 22.658], [3.402, 2.172, 18.155], [8.51, 4.092, 24.666], [-0.046, 9.73, 18.691], [0.128, 7.626, 20.953], [8.826, 2.344, 22.85], [2.058, 0.931, 20.504], [7.383, 0.489, 20.662], [7.36, 9.34, 24.242], [8.83, 9.345, 22.852], [3.577, 2.34, 22.853], [6.038, 9.416, 20.557], [2.217, 3.595, 20.528], [6.104, 5.842, 22.657], [8.828, 5.842, 22.847], [2.51, 6.14, 19.504], [1.804, 2.669, 16.977], [4.858, 7.662, 21.062], [8.82, 4.416, 18.56], [7.359, 2.342, 24.243], [3.579, 9.339, 22.85], [6.105, 9.336, 22.659], [6.069, 4.094, 24.613], [0.818, 7.59, 24.61], [3.657, 2.192, 20.243], [0.855, 5.838, 22.654], [5.949, 5.966, 16.938], [-0.205, 5.586, 18.848], [3.579, 5.839, 22.85], [-0.557, 0.595, 23.143], [4.754, 0.587, 21.086], [2.636, 8.832, 19.905], [4.991, 3.699, 20.987], [1.01, 9.482, 20.568], [0.611, 2.421, 20.474], [8.51, 7.59, 24.663], [7.223, 9.802, 18.311], [-0.554, 7.591, 23.138], [4.697, 7.589, 23.143], [2.11, 5.839, 24.238], [2.109, 2.341, 24.241], [3.259, 7.589, 24.667], [6.269, 6.246, 20.497], [2.11, 9.338, 24.24], [6.102, 2.34, 22.66], [6.066, 0.59, 24.613], [3.428, 7.56, 18.647], [9.875, 5.004, 14.13], [3.35, 4.938, 14.664], [3.757, 6.49, 16.617], [10.153, 3.108, 12.689], [9.147, 0.868, 17.064], [5.738, 4.719, 15.13], [4.553, 3.078, 13.494], [5.307, 2.287, 17.338], [-0.246, 8.899, 15.436], [4.072, 2.84, 15.813], [6.091, 8.184, 16.684], [8.529, 2.41, 19.39], [7.334, 7.84, 20.411], [1.568, 6.567, 15.227], [8.592, 2.071, 16.208], [0.427, 3.914, 13.772], [4.517, 3.904, 14.75], [5.35, 0.162, 16.813], [7.968, 0.399, 12.782], [5.931, 9.448, 17.512], [1.522, 0.714, 16.404], [0.714, 9.66, 16.912], [2.084, 8.564, 17.291], [2.131, 4.655, 16.842], [2.596, 5.758, 15.878], [5.552, 4.066, 17.637], [4.968, 9.14, 18.72], [8.85, 1.961, 14.757]]}, "run_times": ["melt and quench of 2 cells with the learned potential PET-MAD, 64 runs (172 atoms): 2,113 to 5,304 s each on 4 vCPUs (AMD EPYC, Intel Xeon).", "r²SCAN relaxation, 128 runs (172 atoms): 117 to 1,075 s each on 16 vCPUs (AMD EPYC, Intel Xeon).", "HSE06 single point, 4 runs (172 atoms): 440 to 732 s each on 16 vCPUs (AMD EPYC, Intel Xeon)."]}